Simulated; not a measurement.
{"formula": "BaTaRuAs2", "space_group": "I-4m2", "property": "electric field gradients and quadrupole couplings", "method": {"name": "r²SCAN", "program": "dft", "known_error": "In our tests on 74 crystals, 83 quadrupole couplings of various elements lay typically 10% from the measured ones, and within 25% four times in five, though small ones can be far off."}, "notes": ["The gradients are for atoms at rest. Vzz is the tensor's principal value of largest size. A coupling is the size of eQVzz/h, for the isotope's tabulated quadrupole moment Q (Stone, IAEA, INDC(NDS)-0833, 2021).", "Spin–orbit coupling is left out, which can move the gradients at and beside Ta. In our tests it moved some heavy elements' by next to nothing, and Bi's in Bi₂Se₃ by over half."], "caution": "Some of these results are doubtful; see the notes after them.", "values": {"sites": {"Ba": {"Vzz_1e21_V_per_m2": -9.05, "asymmetry": 0.0, "isotope": "137Ba", "quadrupole_coupling_size_MHz": 51.7, "highest_NQR_line_MHz": 25.8}, "Ta": {"Vzz_1e21_V_per_m2": 20.7, "asymmetry": 0.0, "isotope": "181Ta", "quadrupole_coupling_size_MHz": 1587, "highest_NQR_line_MHz": 340}, "Ru": {"Vzz_1e21_V_per_m2": 9.52, "asymmetry": 0.0, "isotope": "101Ru", "quadrupole_coupling_size_MHz": 106, "highest_NQR_line_MHz": 31.8}, "As": {"Vzz_1e21_V_per_m2": 9.29, "asymmetry": 0.22, "Vzz_axis": "at right angles to c", "isotope": "75As", "quadrupole_coupling_size_MHz": 69.9, "highest_NQR_line_MHz": 35.2}}}, "structure": {"cell": {"a": 3.974, "c": 14.176}, "sites": [["Ba", "2a", 0, 0, 0], ["Ta", "2c", 0, 0.5, 0.25], ["Ru", "2d", 0, 0.5, 0.75], ["As", "4e", 0, 0, 0.3648]], "relaxed_in": "r²SCAN", "starting_structure": "a calculated one from the Alexandria database"}, "ground_state": {"method": "r²SCAN", "program": "dft", "energy_above_hull_meV_per_atom": 69, "magnetic_order": "none"}, "notes_on_the_results": {"notes": ["By Löwdin's projections, As's p orbital along the axis of Vzz holds 1.19 electrons, and the two across it 1.28 each on average. These counts move charge from anions to cations, so they compare only between sites with like neighbours, and to about 0.03 electron. In our tests an imbalance of under 0.2 electron followed the gradient poorly.", "At Ba, Ta and Ru, a coarser mesh of k-points may change the gradient by up to a quarter, or by 0.04 × 10²¹ V/m² where it is small."]}, "run_times": {"this_property": ["r²SCAN single point with electric field gradients (5 atoms, 3,888 k-points): 17 s on 16 vCPUs (AMD EPYC).", "r²SCAN single point with electric field gradients (5 atoms, 1,728 k-points): 25 s on 4 vCPUs (AMD EPYC).", "r²SCAN single point (5 atoms, 800 k-points): 22 s on 4 vCPUs (AMD EPYC).", "Together these used 7.7 vCPU-minutes."]}}